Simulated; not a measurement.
{"formula": "LuYO3", "space_group": "P6_3/mmc", "property": "Bader charges", "method": {"name": "r²SCAN, with Bader's analysis of the density", "program": "our DFT code", "known_error": "In our tests on over 100 crystals, our DFT code's and VASP's mean charges of an element differed by 0.01 e in the median, and by about 0.3 e at most, in perchlorates, where our DFT code's match a calculation with all the electrons."}, "notes": ["A Bader charge is not an oxidation state: in a salt it's usually smaller, and in an alloy it also counts how the atoms share the space.", "Our own script averages the atoms' charges, and gives any maximum of the density on a bond between two like atoms of a non-metal or metalloid to those atoms.", "The remaining notes are on the crystal's structure and ground state.", "The gap in r²SCAN is typically 20 to 30% too narrow, by our tests."], "caution": "The crystal's structure or ground state is in some doubt; see the notes after the results.", "values": {"mean_charges_e": {"Lu": 2.14, "Y": 2.26, "O": -1.46}, "mean_basin_volumes_Å3": {"Lu": 12.9, "Y": 12.9, "O": 15.8}}, "structure": {"cell": {"a": 3.648, "c": 12.694}, "sites": [["Lu", "2c", "1/3", "2/3", 0.25], ["Y", "2a", 0, 0, 0], ["O", "2b", 0, 0, 0.25], ["O", "4f", "1/3", "2/3", 0.0782]], "relaxed_in": "r²SCAN", "starting_structure": "a calculated one from the Materials Project"}, "ground_state": {"method": "r²SCAN", "program": "our DFT code", "energy_above_hull_meV_per_atom": 75, "magnetic_order": "none"}, "notes_on_the_results": {"notes": ["The remaining notes are on the crystal's structure and ground state.", "Another structure of this formula, one built by analogy with a form of TmYO₃, in space group C2, lies 73 meV per atom below the crystal."]}, "run_times": {"this_property": ["Our DFT code, r²SCAN single point with Bader charges (10 atoms, 300 k-points): 14 s on 4 vCPUs (Intel Xeon)."]}}